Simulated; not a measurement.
{"material": "amorphous Ta₉₀Si₁₀ oxide", "family": "optical oxide films and glasses", "design": {"base": "Ta", "second": "Si", "second_percent": 10, "third": null, "third_percent": 0, "fourth": null, "fourth_percent": 0}, "nominal_atomic_percent": {"O": 71.01, "Si": 2.9, "Ta": 26.09}, "method": "One cell of this glass, which learned potentials quenched from the melt and DFT then relaxed. One cell's values scatter about the glass's. Springs kept the hot anions from pairing. So fast a quench leaves more disorder than a real glass has, and the composition may really crystallise or unmix. VASP then calculated the cells in r²SCAN+rVV10 at one k-point, without spin. A cell counts as relaxed if no force is over 0.15 eV/Å. A learned potential proposes how the ions follow a strain or a field, and directions in which it slides are pinned. That can leave one cell's modulus a fifth too high. The moduli are Voigt's averages, an upper bound. Neighbours are counted within 1.32 times the cation's usual distance to its three nearest anions, and their means are over the cations. The mean bond length averages each kind of bond's median. The formation energy is from the elements' crystals and molecules, whose runs had their own cutoff and k-meshes, with no correction. The electrons' responses are plain r²SCAN's. The spectrum is of independent electrons on a finer mesh, with the empty bands raised by HSE06's shift. Tauc's line is fitted where α is 30,000 to 200,000 per cm, and no gap is given where it ends well below the cells' lowest transitions. The index is at 633 nm, from ε∞ in a finite field, with that spectrum's dispersion.", "check_against_measurements": {"summary": "Against measurements on dense films and bulk glasses of oxides and oxynitrides, this method's mean error, and its root-mean-square error in a change, were: density 1% low and 5% (45 cases); Young's modulus 18% low and 21% (29 cases); index 1% high and 3% (34 cases); dielectric constant κ 3% low and 37% (76 cases); Tauc gap 13% low and 23% (31 cases, and 1 with no value). Over amorphous materials of all sorts, they were 1% high and 2% for 50 bond lengths, and 1% high and 13% for 53 coordination numbers. No formation energy or thermal conductivity was compared.", "properties": {"density": {"bar": "met", "least_change_taken_as_resolved": "12%"}, "Young's modulus": {"bar": "missed, with an error in a change of 21% (23% among films), against a bar of 11% and 64% for predicting no change", "least_change_taken_as_resolved": "26%"}, "refractive index": {"bar": "missed, with an error in a change of 4.1% among films, against a bar of 3.5% and 19% for predicting no change", "least_change_taken_as_resolved": "7%"}, "dielectric constant κ": {"bar": "missed, with an error in a change of 37% (45% among films), against a bar of 15% and 90% for predicting no change", "least_change_taken_as_resolved": "57%"}, "Tauc gap": {"bar": "missed, with an error in a change of 23%, against a bar of 9% and 39% for predicting no change", "least_change_taken_as_resolved": "26%"}, "mean bond length": {"bar": "missed, with an error in a change of 2.7% among films, against a bar of 2% and 22% for predicting no change", "least_change_taken_as_resolved": "4%"}, "mean coordination number": {"bar": "missed, with an error in a change of 13% (15% among films), against a bar of 10% and 69% for predicting no change", "least_change_taken_as_resolved": "17%"}}}, "atoms_in_the_cell": {"O": 71, "Si": 3, "Ta": 26}, "density_g_per_cm3": 6.973, "youngs_modulus_gpa": 97.397, "mean_coordination": 5.552, "mean_bond_length_angstrom": 1.941, "formation_energy_ev_per_atom": -3.02, "static_dielectric_constant": 16.12, "refractive_index": 2.039, "tauc_gap_ev": 4.751, "bulk_modulus_gpa": 66.491, "shear_modulus_gpa": 38.777, "electronic_dielectric_constant": 3.991, "hse06_gap_between_levels_at_gamma_ev": 4.726, "failures": [], "structure_from_the_learned_potential": {"cubic_cell_side_angstrom": 11.319, "positions_angstrom": {"O": [[9.692, 8.455, 10.81], [3.122, 6.701, 9.25], [1.074, 7.121, 10.398], [10.092, 1.717, 7.821], [4.494, 0.258, 8.604], [0.387, 7.391, 3.493], [2.163, 10.972, 10.66], [8.676, 10.876, 0.917], [0.078, 4.203, 8.813], [2.127, 6.745, 1.473], [7.234, 9.104, 10.312], [3.791, 6.12, 5.661], [1.601, 6.226, 7.097], [1.33, 10.402, 4.555], [6.561, 3.353, 4.482], [4.618, 10.387, 0.033], [10.14, 7.08, 5.877], [5.754, 3.816, 8.756], [10.564, 4.923, 3.651], [4.105, 3.572, 6.022], [4.038, 10.404, 3.716], [2.444, 9.253, 8.567], [10.851, 11.002, 10.641], [6.583, 10.245, 7.841], [0.657, 8.722, 6.96], [6.666, 5.001, 6.838], [0.818, 1.765, 9.687], [5.538, 7.818, 6.732], [6.098, 0.204, 2.664], [8.192, 0.254, 9.44], [11.143, 0.654, 1.723], [9.194, 11.11, 3.569], [4.433, 7.491, 0.286], [6.994, 4.324, 10.795], [9.603, 3.377, 5.485], [9.057, 8.425, 3.614], [3.494, 2.628, 10.16], [8.759, 3.456, 9.256], [0.922, 9.108, 1.47], [2.614, 3.936, 7.968], [4.884, 8.859, 9.394], [3.114, 0.261, 5.896], [10.754, 6.948, 1.206], [10.53, 4.766, 11.256], [5.492, 2.736, 1.248], [4.181, 1.843, 3.75], [3.222, 8.682, 5.97], [7.847, 2.137, 2.905], [5.095, 8.002, 4.206], [0.525, 3.681, 6.412], [8.482, 4.413, 1.822], [9.516, 9.743, 5.835], [1.021, 11.308, 7.505], [10.204, 2.57, 3.17], [10.817, 7.271, 8.649], [8.714, 5.972, 10.111], [10.059, 10.053, 8.517], [6.399, 6.625, 9.111], [8.295, 5.716, 4.155], [8.964, 5.17, 7.573], [6.306, 8.936, 1.832], [2.348, 0.204, 2.089], [1.849, 4.637, 10.893], [8.275, 8.047, 7.796], [9.136, 2.149, 0.498], [4.345, 4.915, 11.242], [7.138, 9.915, 4.669], [1.295, 1.873, 4.216], [6.05, 1.561, 10.193], [1.76, 4.515, 4.481], [6.634, 1.85, 7.121]], "Si": [[4.381, 7.61, 5.604], [8.756, 9.818, 4.412], [0.771, 7.508, 1.926]], "Ta": [[2.729, 0.593, 4.017], [8.882, 3.916, 11.268], [1.81, 3.383, 9.538], [1.958, 10.079, 6.223], [11.097, 0.471, 8.747], [2.511, 4.781, 6.205], [7.392, 5.032, 8.817], [9.019, 10.184, 10.553], [6.457, 8.35, 8.242], [3.631, 10.342, 9.617], [9.946, 6.799, 4.11], [2.981, 6.214, 11.122], [0.172, 3.383, 4.538], [1.523, 7.488, 8.484], [5.871, 2.006, 2.874], [5.91, 3.455, 6.298], [1.091, 10.863, 0.906], [10.41, 6.678, 10.631], [9.35, 1.034, 2.113], [8.662, 3.922, 3.644], [5.701, 9.67, 3.466], [5.229, 3.299, 10.601], [10.01, 8.554, 7.259], [10.099, 3.692, 7.596], [6.531, 0.67, 8.601], [5.646, 8.851, 0.064]]}}, "structure_relaxed_by_dft": {"cubic_cell_side_angstrom": 11.216, "positions_angstrom": {"O": [[9.636, 8.287, 10.84], [3.151, 6.66, 9.176], [1.113, 7.054, 10.355], [9.907, 1.746, 7.547], [4.633, 0.299, 8.467], [0.477, 7.4, 3.525], [2.198, 11.017, 10.536], [8.595, 10.728, 0.976], [0.048, 4.217, 8.735], [2.171, 6.622, 1.515], [7.211, 9.061, 10.186], [3.768, 6.024, 5.61], [1.606, 6.163, 7.062], [1.266, 10.325, 4.502], [6.481, 3.367, 4.457], [4.596, 10.328, 0.045], [10.066, 6.972, 5.762], [5.701, 3.692, 8.592], [10.457, 4.928, 3.532], [4.033, 3.467, 5.991], [4.005, 10.319, 3.745], [2.444, 9.25, 8.475], [10.794, 10.812, 10.57], [6.712, 10.164, 7.805], [0.637, 8.583, 6.935], [6.519, 5.066, 6.778], [0.603, 1.733, 9.57], [5.426, 7.806, 6.662], [6.051, 0.224, 2.707], [8.45, 0.345, 9.314], [11.05, 0.652, 1.696], [9.111, 11.118, 3.647], [4.389, 7.431, 0.311], [6.875, 4.28, 10.648], [9.487, 3.429, 5.383], [9.015, 8.458, 3.545], [3.433, 2.497, 10.059], [8.639, 3.404, 9.11], [1.0, 9.002, 1.404], [2.568, 3.859, 7.923], [4.853, 8.832, 9.303], [3.025, 0.278, 5.918], [10.703, 6.809, 1.3], [10.459, 4.637, 11.208], [5.383, 2.67, 1.211], [4.113, 1.847, 3.764], [3.102, 8.578, 5.881], [7.76, 2.162, 2.86], [5.022, 7.897, 4.129], [0.521, 3.694, 6.326], [8.324, 4.406, 1.748], [9.442, 9.658, 5.857], [0.767, 11.159, 7.427], [10.096, 2.603, 3.077], [10.735, 7.131, 8.618], [8.652, 5.875, 10.05], [9.914, 9.778, 8.525], [6.298, 6.596, 9.121], [8.19, 5.758, 4.031], [8.842, 5.168, 7.478], [6.293, 8.868, 1.811], [2.357, 0.231, 2.068], [1.823, 4.539, 10.809], [8.156, 7.804, 7.657], [9.0, 2.092, 0.459], [4.324, 4.809, 11.106], [7.067, 9.822, 4.701], [1.243, 1.86, 4.167], [6.156, 1.496, 10.122], [1.76, 4.501, 4.38], [6.712, 1.83, 6.982]], "Si": [[4.285, 7.54, 5.522], [8.689, 9.788, 4.435], [0.845, 7.437, 1.951]], "Ta": [[2.671, 0.571, 3.988], [8.758, 3.862, 11.144], [1.714, 3.291, 9.455], [1.864, 10.01, 6.201], [10.708, 0.458, 8.646], [2.467, 4.706, 6.148], [7.288, 5.014, 8.719], [8.976, 9.993, 10.526], [6.395, 8.275, 8.149], [3.66, 10.368, 9.499], [9.876, 6.799, 3.97], [2.98, 6.12, 11.031], [0.166, 3.401, 4.433], [1.54, 7.443, 8.428], [5.788, 2.029, 2.886], [5.836, 3.45, 6.314], [1.11, 10.776, 0.855], [10.378, 6.524, 10.589], [9.26, 1.033, 2.103], [8.541, 3.94, 3.589], [5.668, 9.58, 3.454], [5.162, 3.169, 10.495], [9.903, 8.355, 7.198], [9.985, 3.69, 7.474], [6.695, 0.709, 8.5], [5.607, 8.772, 0.056]]}}, "run_times": ["melt and quench on the learned potential PET-MAD-S 1.6, 6 runs (100 atoms): 4,510 to 5,282 s each on 4 vCPUs (AMD EPYC, Intel Xeon).", "r²SCAN+rVV10 relaxation in VASP, 6 runs (100 atoms): 278 to 1,186 s each on 16 vCPUs (AMD EPYC, Intel Xeon).", "r²SCAN response to a field in VASP, 4 runs (100 atoms): 1,185 to 2,287 s each on 16 vCPUs (AMD EPYC, Intel Xeon).", "r²SCAN response to a field in VASP (again, by damped steps, as the Born charges had missed their sum rule), 4 runs (100 atoms): 3,144 to 5,110 s each on 16 vCPUs (AMD EPYC).", "r²SCAN+rVV10 force constants in VASP, 4 runs (100 atoms): 480 to 802 s each on 16 vCPUs (AMD EPYC, Intel Xeon).", "r²SCAN+rVV10 elastic constants in VASP, 6 runs (100 atoms): 805 to 1,186 s each on 16 vCPUs (AMD EPYC, Intel Xeon).", "HSE06 levels in VASP, 4 runs (100 atoms): 197 to 273 s each on 16 vCPUs (AMD EPYC, Intel Xeon).", "r²SCAN optical spectrum in VASP, 4 runs (100 atoms): 574 to 977 s each on 16 vCPUs (AMD EPYC)."]}